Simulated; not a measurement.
{"series": "A metal's adatom takes a ligand from the terrace and desorbs (the element that it takes: Cl; the atoms of that element that it already has: 1; its other ligands, which are O atoms: 2; the atoms of that element on the cell's terrace: 1)", "what_changes": "the metal and its face", "about": "These values are gathered from the members' own records, and the series may have further members that aren't given here. A pair of members is compared in the methods that have both. The methods disagree on it if two put it in opposite orders, each by more than any stated margin, and it's otherwise too close to tell if one is within that margin. Signs are counted likewise. A percentage is null where the mean size is within the margin. Agreement between methods doesn't show that they're right.", "quantities": [{"quantity": "the barrier to the ligand's uptake, from the lowest earlier minimum, in eV", "methods_and_checks": [{"for": ["Mo on Mo(110)", "Ru on Ru(0001)", "W on W(110)"], "about": "Plane-wave PAW DFT on slabs in the DFT code, with no zero-point terms. A learned potential proposed the structures, r²SCAN+rVV10 converged them, and any other method is a single point on those. This sort of step hasn't been checked against measurements. In a related check of 14 measured bonds of H, O, Cl and I atoms to metals, r²SCAN+rVV10 overbound by a mean 12% (28% in the four with a halogen), where RPBE erred by 5%. RPBE has no dispersion term, so can put a state that dispersion binds, as it does a large adsorbed molecule, far too high. The methods' agreement is therefore also counted without it. Each member's path starts from just one arrangement. So a difference of several tenths of an eV, or as much as a barrier itself, may only reflect the side from which the ligand comes, or a missed path."}, {"for": ["Ru on Ru(10-10)"], "about": "Plane-wave PAW DFT on slabs in the DFT code, with no zero-point terms. A learned potential proposed the structures, r²SCAN+rVV10 converged them, and any other method is a single point on those. This sort of step hasn't been checked against measurements. In a related check of 14 measured bonds of H, O, Cl and I atoms to metals, r²SCAN+rVV10 overbound by a mean 12% (28% in the four with a halogen), where RPBE erred by 5%. The methods' agreement is therefore also counted without them. Each member's path starts from just one arrangement. So a difference of several tenths of an eV, or as much as a barrier itself, may only reflect the side from which the ligand comes, or a missed path."}], "members": [{"member": "Mo on Mo(110)", "note": "One of its adsorbed product's ligands still sits in a hollow of the terrace. The barrier counts from before a move of 1.7 Å to the path's start, whose own saddle wasn't located. ", "r²SCAN+rVV10": 0.69, "rev-vdW-DF2": 0.66, "RPBE": 0.76}, {"member": "Ru on Ru(0001)", "note": "The path rises with no saddle."}, {"member": "Ru on Ru(10-10)", "note": "Its own record lists a doubt.", "r²SCAN+rVV10": 0.55, "rev-vdW-DF2": 0.56, "RPBE": 0.53}, {"member": "W on W(110)", "note": "It counts from a form of the surface 0.14 eV below the prepared one.", "r²SCAN+rVV10": 0.75, "rev-vdW-DF2": 0.62, "RPBE": 0.39}], "agreement": {"margin": 0.03, "rev-vdW-DF2 against r²SCAN+rVV10": {"on_each_member's_sign": {"agree": 3, "disagree": 0}, "on_each_pair's_order": {"agree": 2, "disagree": 1}, "mean_difference": -0.05, "mean_absolute_difference_as_percent_of_the_mean_size": 8.5, "mean_absolute_difference_in_changes_between_members_as_percent_of_their_mean_size": 70.0}, "RPBE against r²SCAN+rVV10": {"on_each_member's_sign": {"agree": 3, "disagree": 0}, "on_each_pair's_order": {"agree": 1, "disagree": 2}, "mean_difference": -0.103, "mean_absolute_difference_as_percent_of_the_mean_size": 22.6, "mean_absolute_difference_in_changes_between_members_as_percent_of_their_mean_size": 215.0}}}, {"quantity": "the reaction energy of the ligand's uptake, to the lowest adsorbed product found, in eV", "methods_and_checks": [{"for": ["Mo on Mo(110)", "Ru on Ru(0001)", "W on W(110)"], "about": "Plane-wave PAW DFT on slabs in the DFT code, with no zero-point terms. A learned potential proposed the structures, r²SCAN+rVV10 converged them, and any other method is a single point on those. This sort of step hasn't been checked against measurements. In a related check of 14 measured bonds of H, O, Cl and I atoms to metals, r²SCAN+rVV10 overbound by a mean 12% (28% in the four with a halogen), where RPBE erred by 5%. RPBE has no dispersion term, so can put a state that dispersion binds, as it does a large adsorbed molecule, far too high. The methods' agreement is therefore also counted without it."}, {"for": ["Ru on Ru(10-10)"], "about": "Plane-wave PAW DFT on slabs in the DFT code, with no zero-point terms. A learned potential proposed the structures, r²SCAN+rVV10 converged them, and any other method is a single point on those. This sort of step hasn't been checked against measurements. In a related check of 14 measured bonds of H, O, Cl and I atoms to metals, r²SCAN+rVV10 overbound by a mean 12% (28% in the four with a halogen), where RPBE erred by 5%. The methods' agreement is therefore also counted without them."}], "members": [{"member": "Mo on Mo(110)", "note": "One of its adsorbed product's ligands still sits in a hollow of the terrace.", "r²SCAN+rVV10": 0.51, "rev-vdW-DF2": 0.44, "RPBE": 0.49}, {"member": "Ru on Ru(0001)", "note": "Its own record lists a doubt.", "r²SCAN+rVV10": 0.34, "rev-vdW-DF2": 0.37, "RPBE": 0.52}, {"member": "Ru on Ru(10-10)", "note": "Its own record lists a doubt.", "r²SCAN+rVV10": 0.28, "rev-vdW-DF2": 0.33, "RPBE": 0.51}, {"member": "W on W(110)", "note": "It counts from a form of the surface 0.14 eV below the prepared one.", "r²SCAN+rVV10": 0.69, "rev-vdW-DF2": 0.56, "RPBE": 0.36}], "agreement": {"margin": 0.03, "all methods but RPBE": {"on_each_member's_sign": {"agree": 4, "disagree": 0}, "on_each_pair's_order": {"agree": 6, "disagree": 0}}, "all methods": {"on_each_member's_sign": {"agree": 4, "disagree": 0}, "on_each_pair's_order": {"agree": 0, "disagree": 3, "too_close_to_tell": 3}}, "rev-vdW-DF2 against r²SCAN+rVV10": {"on_each_member's_sign": {"agree": 4, "disagree": 0}, "on_each_pair's_order": {"agree": 6, "disagree": 0}, "mean_difference": -0.03, "mean_absolute_difference_as_percent_of_the_mean_size": 15.4, "mean_absolute_difference_in_changes_between_members_as_percent_of_their_mean_size": 45.7}, "RPBE against r²SCAN+rVV10": {"on_each_member's_sign": {"agree": 4, "disagree": 0}, "on_each_pair's_order": {"agree": 0, "disagree": 3, "too_close_to_tell": 3}, "mean_difference": 0.015, "mean_absolute_difference_as_percent_of_the_mean_size": 41.8, "mean_absolute_difference_in_changes_between_members_as_percent_of_their_mean_size": 134.3}}}, {"quantity": "the desorption energy of the lowest adsorbed product found, in eV", "methods_and_checks": [{"for": ["Mo on Mo(110)", "Ru on Ru(0001)", "W on W(110)"], "about": "Plane-wave PAW DFT on slabs in the DFT code, with no zero-point terms. A learned potential proposed the structures, r²SCAN+rVV10 converged them, and any other method is a single point on those. This sort of step hasn't been checked against measurements. In a related check of 14 measured bonds of H, O, Cl and I atoms to metals, r²SCAN+rVV10 overbound by a mean 12% (28% in the four with a halogen), where RPBE erred by 5%. RPBE has no dispersion term, so can put a state that dispersion binds, as it does a large adsorbed molecule, far too high. The methods' agreement is therefore also counted without it."}, {"for": ["Ru on Ru(10-10)"], "about": "Plane-wave PAW DFT on slabs in the DFT code, with no zero-point terms. A learned potential proposed the structures, r²SCAN+rVV10 converged them, and any other method is a single point on those. This sort of step hasn't been checked against measurements. In a related check of 14 measured bonds of H, O, Cl and I atoms to metals, r²SCAN+rVV10 overbound by a mean 12% (28% in the four with a halogen), where RPBE erred by 5%. The methods' agreement is therefore also counted without them."}], "members": [{"member": "Mo on Mo(110)", "note": "One of its adsorbed product's ligands still sits in a hollow of the terrace.", "r²SCAN+rVV10": 5.57, "rev-vdW-DF2": 4.99, "RPBE": 2.86}, {"member": "Ru on Ru(0001)", "note": "Its own record lists a doubt.", "r²SCAN+rVV10": 6.21, "rev-vdW-DF2": 5.5, "RPBE": 3.5}, {"member": "Ru on Ru(10-10)", "note": "Its own record lists a doubt.", "r²SCAN+rVV10": 7.92, "rev-vdW-DF2": 7.34, "RPBE": 5.23}, {"member": "W on W(110)", "r²SCAN+rVV10": 4.74, "rev-vdW-DF2": 4.24, "RPBE": 2.71}], "agreement": {"margin": 0.03, "all methods but RPBE": {"on_each_member's_sign": {"agree": 4, "disagree": 0}, "on_each_pair's_order": {"agree": 6, "disagree": 0}}, "all methods": {"on_each_member's_sign": {"agree": 4, "disagree": 0}, "on_each_pair's_order": {"agree": 6, "disagree": 0}}, "rev-vdW-DF2 against r²SCAN+rVV10": {"on_each_member's_sign": {"agree": 4, "disagree": 0}, "on_each_pair's_order": {"agree": 6, "disagree": 0}, "mean_difference": -0.593, "mean_absolute_difference_as_percent_of_the_mean_size": 9.7, "mean_absolute_difference_in_changes_between_members_as_percent_of_their_mean_size": 6.2}, "RPBE against r²SCAN+rVV10": {"on_each_member's_sign": {"agree": 4, "disagree": 0}, "on_each_pair's_order": {"agree": 6, "disagree": 0}, "mean_difference": -2.54, "mean_absolute_difference_as_percent_of_the_mean_size": 41.5, "mean_absolute_difference_in_changes_between_members_as_percent_of_their_mean_size": 20.2}}}, {"quantity": "the reaction energy, to the product in the gas, in eV", "methods_and_checks": [{"for": ["Mo on Mo(110)", "Ru on Ru(0001)", "W on W(110)"], "about": "Plane-wave PAW DFT on slabs in the DFT code, with no zero-point terms. A learned potential proposed the structures, r²SCAN+rVV10 converged them, and any other method is a single point on those. This sort of step hasn't been checked against measurements. In a related check of 14 measured bonds of H, O, Cl and I atoms to metals, r²SCAN+rVV10 overbound by a mean 12% (28% in the four with a halogen), where RPBE erred by 5%. RPBE has no dispersion term, so can put a state that dispersion binds, as it does a large adsorbed molecule, far too high. The methods' agreement is therefore also counted without it."}, {"for": ["Ru on Ru(10-10)"], "about": "Plane-wave PAW DFT on slabs in the DFT code, with no zero-point terms. A learned potential proposed the structures, r²SCAN+rVV10 converged them, and any other method is a single point on those. This sort of step hasn't been checked against measurements. In a related check of 14 measured bonds of H, O, Cl and I atoms to metals, r²SCAN+rVV10 overbound by a mean 12% (28% in the four with a halogen), where RPBE erred by 5%. The methods' agreement is therefore also counted without them."}], "members": [{"member": "Mo on Mo(110)", "note": "One of its adsorbed product's ligands still sits in a hollow of the terrace.", "r²SCAN+rVV10": 6.08, "rev-vdW-DF2": 5.43, "RPBE": 3.35}, {"member": "Ru on Ru(0001)", "note": "Its own record lists a doubt.", "r²SCAN+rVV10": 6.54, "rev-vdW-DF2": 5.88, "RPBE": 4.01}, {"member": "Ru on Ru(10-10)", "note": "Its own record lists a doubt.", "r²SCAN+rVV10": 8.2, "rev-vdW-DF2": 7.67, "RPBE": 5.73}, {"member": "W on W(110)", "note": "It counts from a form of the surface 0.14 eV below the prepared one.", "r²SCAN+rVV10": 5.43, "rev-vdW-DF2": 4.8, "RPBE": 3.07}], "agreement": {"margin": 0.03, "rev-vdW-DF2 against r²SCAN+rVV10": {"on_each_member's_sign": {"agree": 4, "disagree": 0}, "on_each_pair's_order": {"agree": 6, "disagree": 0}, "mean_difference": -0.617, "mean_absolute_difference_as_percent_of_the_mean_size": 9.4, "mean_absolute_difference_in_changes_between_members_as_percent_of_their_mean_size": 4.7}, "RPBE against r²SCAN+rVV10": {"on_each_member's_sign": {"agree": 4, "disagree": 0}, "on_each_pair's_order": {"agree": 6, "disagree": 0}, "mean_difference": -2.52, "mean_absolute_difference_as_percent_of_the_mean_size": 38.4, "mean_absolute_difference_in_changes_between_members_as_percent_of_their_mean_size": 13.3}}}]}